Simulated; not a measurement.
{"material": "amorphous Sn₅₂Ga₂₄Zn₂₄ oxide", "family": "amorphous oxide semiconductors", "design": {"base": "Sn", "second": "Ga", "second_percent": 24, "third": "Zn", "third_percent": 24, "fourth": null, "fourth_percent": 0}, "nominal_atomic_percent": {"Ga": 9.09, "O": 62.12, "Sn": 19.7, "Zn": 9.09}, "method": "One cell of this glass, which learned potentials quenched from the melt and DFT then relaxed. One cell's values scatter about the glass's. Springs kept the hot anions from pairing. So fast a quench leaves more disorder than a real glass has, and the composition may really crystallise or unmix. VASP then calculated the cells in r²SCAN+rVV10 at one k-point, without spin. A cell counts as relaxed if no force is over 0.15 eV/Å. A learned potential proposes how the ions follow a strain or a field, and directions in which it slides are pinned. That can leave one cell's modulus a fifth too high. The moduli are Voigt's averages, an upper bound. Neighbours are counted within 1.32 times the cation's usual distance to its three nearest anions, and their means are over the cations. The mean bond length averages each kind of bond's median. The formation energy is from the elements' crystals and molecules, whose runs had their own cutoff and k-meshes, with no correction. The electrons' responses are plain r²SCAN's. ε∞ is from our DFT code, by perturbation theory on a 3×3×3 mesh, with the cells as VASP had relaxed them. The ions' part of κ is VASP's, with Born charges from a finite field at one k-point. The spectrum is VASP's, of independent electrons on a 3×3×3 mesh, with the empty bands raised by HSE06's shift. Tauc's line is fitted where α is 30,000 to 200,000 per cm, and no gap is given where it ends well below the cells' lowest transitions. The index is at 633 nm, from our DFT code's ε∞, with that spectrum's dispersion.", "check_against_measurements": {"summary": "Against measurements on dense films and bulk glasses of oxides and oxynitrides, this method's mean error, and its root-mean-square error in a change, were: density 1% low and 5% (45 cases); Young's modulus 18% low and 21% (29 cases); index 1% high and 3% (34 cases); dielectric constant κ 3% low and 37% (76 cases); Tauc gap 13% low and 23% (31 cases, and 1 with no value). Over amorphous materials of all sorts, they were 1% high and 2% for 50 bond lengths, and 1% high and 13% for 53 coordination numbers. No formation energy or thermal conductivity was compared. Those cases had ε∞ from VASP's finite field at one k-point, so the index and κ with our DFT code's ε∞ haven't been compared with measurements.", "properties": {"density": {"bar": "met", "least_change_taken_as_resolved": "12%"}, "Young's modulus": {"bar": "missed, with an error in a change of 21% (23% among films), against a bar of 11% and 64% for predicting no change", "least_change_taken_as_resolved": "26%"}, "refractive index": {"bar": "missed, with an error in a change of 4.1% among films, against a bar of 3.5% and 19% for predicting no change", "least_change_taken_as_resolved": "7%"}, "dielectric constant κ": {"bar": "missed, with an error in a change of 37% (45% among films), against a bar of 15% and 90% for predicting no change", "least_change_taken_as_resolved": "57%"}, "mean bond length": {"bar": "missed, with an error in a change of 2.7% among films, against a bar of 2% and 22% for predicting no change", "least_change_taken_as_resolved": "4%"}, "mean coordination number": {"bar": "missed, with an error in a change of 13% (15% among films), against a bar of 10% and 69% for predicting no change", "least_change_taken_as_resolved": "17%"}}}, "atoms_in_the_cell": {"Ga": 10, "O": 62, "Sn": 19, "Zn": 9}, "density_g_per_cm3": 6.09, "youngs_modulus_gpa": 127.763, "mean_coordination": 5.158, "mean_bond_length_angstrom": 2.006, "formation_energy_ev_per_atom": -1.801, "static_dielectric_constant": 13.404, "refractive_index": 2.069, "bulk_modulus_gpa": 124.495, "shear_modulus_gpa": 48.069, "electronic_dielectric_constant": 4.093, "hse06_gap_between_levels_at_gamma_ev": 2.551, "failures": [], "structure_from_the_learned_potential": {"cubic_cell_side_angstrom": 10.75, "positions_angstrom": {"Ga": [[8.124, 0.144, 6.407], [5.429, 0.256, 4.369], [9.594, 5.634, 7.841], [10.365, 0.032, 4.38], [3.469, 10.279, 8.701], [8.298, 6.329, 5.155], [6.993, 10.258, 1.28], [2.123, 9.058, 3.728], [0.403, 7.84, 8.475], [9.144, 5.608, 10.731]], "O": [[9.622, 3.84, 0.379], [0.793, 2.01, 6.617], [4.276, 8.675, 8.047], [0.772, 3.618, 3.273], [8.126, 10.464, 10.459], [7.885, 8.433, 1.311], [1.886, 6.045, 3.428], [6.657, 3.352, 1.884], [10.328, 9.443, 8.608], [5.882, 8.352, 5.601], [1.61, 4.583, 0.547], [2.443, 8.133, 5.325], [1.958, 7.581, 9.388], [3.236, 1.238, 1.845], [4.46, 6.456, 10.586], [1.502, 0.058, 4.327], [5.431, 6.41, 7.634], [2.822, 2.329, 4.343], [9.05, 4.179, 6.527], [0.166, 4.276, 8.62], [4.339, 9.547, 3.483], [5.472, 9.001, 0.834], [8.314, 6.953, 6.889], [0.507, 1.668, 1.277], [4.261, 0.062, 5.817], [7.092, 0.955, 5.186], [2.373, 8.963, 1.934], [1.229, 4.547, 5.707], [10.04, 6.454, 1.509], [8.842, 1.445, 7.522], [5.558, 0.707, 0.872], [8.149, 7.694, 3.901], [3.894, 4.135, 2.383], [10.434, 9.131, 0.57], [8.272, 4.9, 8.955], [7.467, 5.643, 0.757], [4.595, 3.423, 10.613], [8.207, 1.27, 1.669], [10.48, 1.318, 9.674], [0.313, 8.263, 3.88], [9.734, 10.204, 2.765], [3.794, 5.308, 5.292], [8.402, 3.906, 3.671], [7.05, 7.851, 9.474], [6.784, 10.112, 3.185], [9.823, 6.865, 9.424], [2.866, 10.063, 10.377], [9.962, 5.785, 4.594], [4.818, 0.789, 8.741], [7.1, 2.305, 9.556], [9.611, 1.751, 4.36], [2.042, 10.643, 7.522], [6.675, 5.489, 4.905], [5.746, 6.701, 2.483], [5.56, 1.892, 3.552], [3.298, 4.962, 8.22], [7.169, 9.937, 7.646], [5.976, 3.457, 7.453], [9.853, 10.261, 6.069], [2.234, 2.595, 9.197], [0.32, 6.726, 7.03], [3.45, 2.723, 6.932]], "Sn": [[1.738, 3.774, 7.527], [4.85, 2.463, 1.698], [6.696, 7.999, 7.515], [0.959, 6.714, 5.1], [0.631, 3.065, 10.435], [5.371, 4.935, 6.277], [2.704, 4.287, 3.999], [10.127, 3.708, 4.778], [3.926, 10.166, 1.367], [9.862, 0.355, 0.77], [6.178, 8.253, 3.602], [6.273, 7.198, 0.502], [7.656, 2.069, 3.466], [10.742, 0.505, 7.828], [7.972, 3.193, 8.014], [3.733, 6.824, 8.784], [2.578, 1.132, 5.908], [4.342, 2.733, 8.796], [9.585, 8.181, 2.417]], "Zn": [[0.618, 5.233, 2.077], [6.955, 5.088, 2.719], [1.534, 8.735, 0.21], [4.038, 8.862, 6.043], [8.842, 8.667, 9.939], [7.866, 2.967, 0.44], [6.732, 0.419, 9.224], [3.484, 4.927, 0.612], [1.634, 1.738, 2.824]]}}, "structure_relaxed_by_dft": {"cubic_cell_side_angstrom": 10.732, "positions_angstrom": {"Ga": [[8.108, 0.137, 6.399], [5.414, 0.267, 4.377], [9.577, 5.626, 7.832], [10.359, 0.002, 4.367], [3.465, 10.265, 8.674], [8.292, 6.289, 5.143], [6.982, 10.246, 1.279], [2.168, 9.045, 3.723], [0.405, 7.832, 8.452], [9.126, 5.601, 10.715]], "O": [[9.616, 3.833, 0.391], [0.787, 2.017, 6.597], [4.283, 8.656, 8.046], [0.774, 3.603, 3.265], [8.114, 10.446, 10.437], [7.855, 8.42, 1.328], [1.885, 6.047, 3.41], [6.645, 3.349, 1.882], [10.31, 9.437, 8.596], [5.878, 8.33, 5.602], [1.613, 4.573, 0.541], [2.443, 8.11, 5.334], [1.964, 7.563, 9.369], [3.228, 1.239, 1.843], [4.454, 6.45, 10.569], [1.518, 0.064, 4.316], [5.427, 6.383, 7.622], [2.846, 2.334, 4.337], [9.033, 4.18, 6.509], [0.159, 4.26, 8.609], [4.307, 9.526, 3.485], [5.45, 8.99, 0.818], [8.307, 6.934, 6.878], [0.513, 1.653, 1.279], [4.255, 0.061, 5.826], [7.074, 0.972, 5.192], [2.362, 8.948, 1.917], [1.233, 4.537, 5.695], [10.031, 6.456, 1.496], [8.832, 1.45, 7.504], [5.547, 0.713, 0.857], [8.138, 7.678, 3.901], [3.888, 4.136, 2.378], [10.408, 9.115, 0.565], [8.247, 4.889, 8.953], [7.452, 5.632, 0.772], [4.583, 3.428, 10.595], [8.194, 1.27, 1.661], [10.46, 1.318, 9.654], [0.315, 8.274, 3.88], [9.699, 10.186, 2.753], [3.776, 5.321, 5.279], [8.385, 3.893, 3.682], [7.038, 7.828, 9.464], [6.758, 10.098, 3.195], [9.811, 6.859, 9.407], [2.845, 10.064, 10.35], [9.958, 5.766, 4.559], [4.814, 0.791, 8.715], [7.078, 2.303, 9.54], [9.606, 1.734, 4.351], [2.03, 10.624, 7.497], [6.654, 5.467, 4.89], [5.714, 6.693, 2.486], [5.55, 1.896, 3.542], [3.289, 4.954, 8.198], [7.16, 9.91, 7.643], [5.967, 3.443, 7.428], [9.842, 10.233, 6.065], [2.232, 2.573, 9.179], [0.324, 6.711, 7.008], [3.452, 2.725, 6.915]], "Sn": [[1.732, 3.768, 7.514], [4.839, 2.466, 1.69], [6.691, 7.974, 7.507], [0.955, 6.711, 5.08], [0.639, 3.05, 10.422], [5.346, 4.919, 6.26], [2.695, 4.286, 3.985], [10.119, 3.686, 4.773], [3.911, 10.156, 1.347], [9.843, 0.354, 0.765], [6.17, 8.233, 3.608], [6.26, 7.186, 0.511], [7.65, 2.057, 3.457], [10.725, 0.51, 7.809], [7.955, 3.19, 8.001], [3.731, 6.807, 8.769], [2.579, 1.14, 5.894], [4.341, 2.733, 8.781], [9.568, 8.165, 2.418]], "Zn": [[0.612, 5.225, 2.067], [6.918, 5.076, 2.729], [1.52, 8.716, 0.202], [4.033, 8.84, 6.048], [8.827, 8.656, 9.912], [7.848, 2.979, 0.436], [6.714, 0.414, 9.219], [3.481, 4.933, 0.615], [1.63, 1.723, 2.834]]}}, "run_times": ["r²SCAN response to a field in our DFT code, 4 runs (98 to 103 atoms): 26 to 29 s each on one H100."]}